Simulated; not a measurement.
{"what": "The least recoil energy that knocks Hf off a surface, as in sputtering and in the ion step of plasma atomic layer etching", "surface": "bare amorphous HfO₂, then modified (O replaced by 2 Cl: 1 in the cell, or 0.8 per nm²)", "kick": "It's given to the Hf atom, along the outward normal.", "series": "Other records change the material, its ending, the modifier, its coverage, the kicked atoms or the angle.", "method": "Born–Oppenheimer molecular dynamics in plane-wave PAW DFT, with r²SCAN in VASP, a cutoff of 400 eV and no dipole correction. It has Γ alone, Gaussian smearing of 0.08 eV, whose free energy it follows, and the PAW files Cl, H, Hf_pv and O.", "search": "The kicked atoms are given one common velocity, and the rest start still, at 0 K. Velocity Verlet moves them on VASP's forces, with no thermostat and a time step that keeps each move under about 0.1 Å. As bonds stretch, the electrons are solved again from spin-polarised starts, and a lower state is taken. A trial near the threshold then goes back to about where that state became the lower. The energy that it still gains is added to the outward motion of the kicked atoms and their ligands. A trial ends once the leading atom has turned back, or has come clear, with whatever it carries, by 2.5 Å more than the covalent radii's sum and at least 4 Å, or by 0.8 Å less once it's over the whole slab and pulled by under 0.2 eV/Å. One that does neither in 1.6 ps or 700 steps, or that nears the slab's next image, counts as not leaving. One that is clear counts as leaving if it has energy to spare. That is its kinetic energy along the normal, less the binding that remains and the numerical drift of the total energy, of which a hot molecule, or one with atoms that weren't kicked, is charged only its rise's share. The binding comes from the slab and the fragment calculated apart, each neutral and as it stands. Kicks are tried until one that takes it off and one that doesn't lie within 6%. That assumes that a stronger kick never does less, which can fail where the atom runs into others or can take them with it. Where that seemed likely, a weaker kick was tried too.", "limits": "This is one site and one direction, and counts only the first flight. What leaves is taken to be neutral, and the electrons stay in their lowest state that was found. Their total spin is free to change, which a real flight may be too quick for, and would then cost more. There are no vibrations, which would spread the threshold, and no spin–orbit coupling, which would lower it for a heavy open-shell atom. It isn't the ion energy at which sputtering begins, since an ion passes on only part of its energy, and that has to be turned outwards.", "check_against_measurements": "Three thresholds in r²SCAN were checked against electron-beam damage. A threshold's largest part is the energy to free an atom, which was checked by 24 elements' cohesive energies, without zero-point or spin–orbit terms. In r²SCAN those are a mean of 0.36 eV (6%) off, and the differences between elements 0.51 eV (25%), of which 94% have the right sign. The three thresholds meet the marks that were set beforehand, and those differences miss theirs, of 20%. Neither check has a surface of this sort, so it's unchecked.", "slab": "Hf₂₈Cl₂H₆O₅₈, over 119 Å². The slab was cut from a glass that the learned potential PET-MAD-S 1.6 quenched from the melt, and that r²SCAN+rVV10 relaxed to zero stress. Its lower part is held, and carries three split water molecules. That potential placed the water, and annealed the slab, and r²SCAN+rVV10 then chose among several forms. Of the surface before its modification: This is one patch of 1.2 nm² of one glass, whose sites differ from each other and from other patches'. The modified layer is the lowest, in r²SCAN+rVV10 in our DFT code, of those that learned potentials proposed after 5,182 trial structures. A plasma leaves a layer that is less ordered, and often thicker. Its lattice is r²SCAN+rVV10's, from our DFT code. Its free atoms were relaxed in r²SCAN in VASP, to a largest force of 0.04 eV/Å.", "threshold_in_r²SCAN": {"eV": 18.6, "between_eV": [17.72, 18.69], "found": "where the spare energy vanishes, by interpolation", "the_Hf_leaves_just_above_it_as": "HfClO₂"}, "the_kicked_atoms": {"about": "In r²SCAN, before the kick. Bonds are judged by distance, up to 1.25 times the covalent radii's sum, but none is counted between a compound's cations, and only one for an H on a non-metal. Bader's charges scatter by about 0.1 e between like atoms.", "kicked_mass_Da": 178.5, "depth_of_the_Hf_under_the_highest_atom_Å": 1.5, "bonds_to_the_rest_Å": {"Hf–O": [1.98, 1.99, 2.04, 2.06, 2.45], "Hf–Cl": [2.56]}, "in_the_way": "Going straight, a kicked Hf would pass 1.76 Å from O 79. They're 1.99 Å apart at rest, and their covalent radii sum to 2.41. That atom is carried off too.", "Bader_charges_e": {"the_kicked_Hf": 2.55, "mean_of_the_atoms_that_hold_it": {"Cl": -0.68, "O": -1.27}}, "the_slab's_gap_on_these_k_points_eV": 4.4}, "frozen_removal_energy": {"about": "The energy to take the kicked atoms far away with every atom frozen, theirs and the slab's, as single points on the r²SCAN structure. The slab and the free atoms are each neutral, and each the lowest that a few starting spins led to. The other methods start from r²SCAN's electronic states, and only rVV10 has long-range dispersion. Nothing relaxes, so it's more than a desorption energy.", "eV": {"r²SCAN": 23.94, "r²SCAN+rVV10": 24.22, "PBEsol": 24.18, "RPBE": 21.83, "HSE06": 23.86}, "the_methods": "agree that it costs energy", "spread_eV": 2.4, "spread_%_of_r²SCAN's": 10.0, "moments_in_r²SCAN_μB": {"free Hf": 2, "the slab that is left": 4.0}}, "trials_in_r²SCAN": [{"kick_eV": 17.72, "outcome": "HfClO₂ comes clear, but would fall back", "after_fs": 378, "steps_calculated": 139, "highest_rise_Å": 5.41, "binding_that_remains_eV": 1.31, "spare_eV": -1.25, "gained_by_changes_of_spin_state_eV": 0.02, "drift_of_the_total_energy_%_of_the_kick": 3.2}, {"kick_eV": 18.69, "outcome": "HfClO₂ leaves", "after_fs": 286, "steps_calculated": 109, "highest_rise_Å": 5.53, "kinetic_energy_along_the_normal_eV": 1.49, "binding_that_remains_eV": 1.13, "spare_eV": 0.09, "gained_by_changes_of_spin_state_eV": 0.02, "drift_of_the_total_energy_%_of_the_kick": 2.5}, {"kick_eV": 20.29, "outcome": "HfClO₂ leaves", "after_fs": 240, "steps_calculated": 101, "highest_rise_Å": 5.8, "kinetic_energy_along_the_normal_eV": 3.6, "binding_that_remains_eV": 1.19, "spare_eV": 2.1, "gained_by_changes_of_spin_state_eV": 0.03, "drift_of_the_total_energy_%_of_the_kick": 2.4}, {"kick_eV": 33.82, "outcome": "HfClO₂ leaves", "after_fs": 121, "steps_calculated": 87, "highest_rise_Å": 5.22, "kinetic_energy_along_the_normal_eV": 15.91, "binding_that_remains_eV": 0.93, "spare_eV": 14.71, "gained_by_changes_of_spin_state_eV": 0.03, "drift_of_the_total_energy_%_of_the_kick": 1.2}], "the_slowest_flight_that_left": {"about": "In r²SCAN, after the kick of 18.69 eV. The rise, the kinetic energy and the pull are along the normal, for the centre of mass of the kicked atoms with any ligands that hung on them, less any that have broken away. Their moment is that within the PAW spheres, which hold only part of it.", "columns": ["fs", "rise_Å", "kinetic_energy_eV", "the_cell's_potential_energy_eV", "pull_back_eV_per_Å", "moment_μB"], "rows": [[13.25, 0.58, 16.46, 1.93, 5.65, 0.0], [24.26, 1.03, 13.97, 3.84, 5.41, 0.0], [38.77, 1.56, 11.25, 6.04, 4.55, 0.0], [52.04, 2.01, 9.72, 6.56, 2.0, 0.0], [68.91, 2.54, 8.38, 8.36, 5.47, 0.0], [86.86, 3.01, 4.61, 10.71, 8.68, 0.0], [113.92, 3.5, 2.44, 11.39, 1.15, 0.0], [150.38, 4.04, 2.0, 13.14, -1.27, 0.0], [183.37, 4.53, 1.65, 13.81, 2.04, 0.0], [226.39, 5.02, 0.87, 13.52, 3.83, 0.0], [286.26, 5.53, 0.8, 14.72, 0.02, 0.04]], "hardest_pull_eV_per_Å": 8.93, "at_a_rise_of_Å": 2.95, "as_HfClO₂_comes_clear": {"angle_from_the_normal_deg": 24, "kinetic_energy_of_its_sideways_motion_eV": 0.3, "kinetic_energy_of_its_rotation_and_vibration_eV": 1.13, "kinetic_energy_of_the_slab_eV": 1.52, "largest_move_of_an_atom_of_the_slab_Å": 0.84}}, "least_energy_of_a_particle_that_could_give_the_kick": {"about": "By the kinematics of one elastic head-on collision, from the r²SCAN threshold. They hold only for one direct hit from behind the atom, as by an electron that has crossed a thin foil, and aren't thresholds for a plasma's ions.", "an_ion_eV": {"He": 217.0, "Ne": 51.0, "Ar": 31.2, "Kr": 21.4, "Xe": 19.1}, "an_electron_keV": 834.0}, "tests_of_the_method": {"The frozen removal energy in r²SCAN on a shifted 2×2 mesh": {"eV": 23.93, "difference_eV": -0.01, "difference_%": 0.0}}, "structure": {"about": "In Å, with atoms counted from 0.", "cell": [[11.045, 0.0, 0.0], [-0.301, 10.819, 0.0], [0.0, 0.0, 25.6]], "symbols": ["O", "O", "O", "Hf", "Hf", "O", "O", "O", "Hf", "O", "Hf", "Hf", "O", "O", "O", "O", "O", "Hf", "O", "Hf", "Hf", "O", "O", "O", "O", "O", "O", "Hf", "O", "O", "Hf", "O", "Hf", "Hf", "O", "Hf", "O", "O", "O", "Hf", "O", "H", "H", "O", "H", "H", "O", "H", "H", "O", "Hf", "O", "O", "O", "O", "O", "Hf", "Hf", "O", "O", "Hf", "O", "O", "Hf", "O", "O", "O", "O", "Hf", "O", "Hf", "O", "Hf", "O", "O", "O", "Hf", "O", "Hf", "O", "Hf", "Hf", "O", "O", "O", "O", "Hf", "O", "O", "O", "Hf", "O", "Cl", "Cl"], "positions": [[4.261, 1.958, 4.916], [9.528, 8.735, 4.066], [10.165, 4.413, 4.75], [1.026, 4.792, 4.981], [-0.088, 9.996, 4.558], [4.146, 7.474, 2.655], [6.901, 8.256, 4.61], [1.971, 3.436, 3.627], [3.057, 7.979, 4.209], [5.046, 4.194, 6.951], [2.333, 1.742, 4.914], [5.618, 2.347, 6.356], [9.872, 0.572, 5.287], [7.57, 2.533, 5.751], [1.544, 9.102, 3.87], [0.983, 5.385, 6.872], [2.018, 6.307, 4.3], [8.725, 8.243, 5.782], [9.403, 6.454, 6.39], [8.717, 4.309, 6.109], [5.617, 9.168, 6.042], [10.53, 9.066, 6.431], [4.279, 2.08, 8.061], [5.564, 0.263, 6.567], [1.72, 0.124, 5.932], [3.958, 7.954, 6.117], [6.887, 7.56, 6.973], [8.797, 1.012, 6.78], [7.66, 9.826, 6.836], [9.74, 2.813, 7.216], [-0.152, 6.857, 7.828], [7.726, 4.499, 7.956], [0.732, 10.249, 7.7], [0.517, 3.438, 7.92], [1.548, 3.061, 6.13], [6.206, 5.764, 7.69], [1.466, 8.172, 7.661], [6.846, 1.814, 8.203], [5.192, 9.052, 8.168], [3.387, 7.977, 8.179], [6.962, 5.309, 5.578], [6.879, 6.044, 4.958], [6.892, 8.544, 3.691], [1.034, 0.885, 3.479], [0.503, 1.544, 3.021], [2.618, 3.776, 3.006], [4.565, 9.685, 4.312], [4.377, 10.627, 4.22], [3.936, 6.808, 2.0], [4.176, 6.147, 8.299], [4.024, 3.97, 8.753], [9.424, 8.078, 8.837], [9.931, 0.183, 8.288], [10.334, 5.049, 8.616], [5.785, 4.45, 9.599], [2.812, 10.19, 8.565], [5.127, 0.289, 8.653], [7.387, 8.719, 8.738], [0.973, 1.478, 8.358], [3.861, 2.846, 10.591], [7.485, 3.15, 9.602], [-0.052, 3.118, 10.178], [0.492, 6.828, 9.937], [5.079, 4.352, 11.726], [6.792, 6.896, 9.401], [0.477, 9.924, 9.709], [4.434, 0.22, 10.579], [6.661, 10.434, 9.579], [10.75, 1.045, 10.006], [8.425, 4.729, 10.673], [10.415, 5.148, 10.6], [8.746, 1.655, 10.376], [2.27, 10.066, 10.736], [2.054, 4.017, 9.121], [6.352, 2.667, 11.214], [3.059, 8.129, 10.244], [10.291, 8.545, 10.79], [6.284, 5.814, 12.323], [7.618, 6.554, 11.18], [4.518, 3.045, 13.084], [7.693, 10.763, 11.241], [5.054, 1.372, 12.144], [1.565, 1.231, 11.08], [9.713, 10.443, 11.396], [6.688, 0.357, 12.596], [0.995, 4.919, 11.79], [1.952, 3.25, 10.988], [9.611, 6.784, 11.655], [3.443, 5.287, 11.024], [1.039, 8.615, 11.78], [2.11, 6.774, 11.452], [7.946, 8.663, 10.932], [3.343, -0.212, 13.205], [2.991, 6.936, 13.642]], "held_atoms": [0, 1, 2, 3, 4, 5, 6, 7, 8, 9, 10, 11, 12, 13, 14, 15, 16, 17, 18, 19, 20, 21, 22, 23, 24, 25, 26, 27, 28, 29, 30, 31, 32, 33, 34, 35, 36, 37, 38, 39, 40, 41, 42, 43, 44, 45, 46, 47, 48], "kicked_atoms": [81], "direction_of_the_kick": [0, 0, 1], "moves_of_over_0.2_Å_by_the_end_of_the_trial_at_18.69_eV": {"O 52": [0.23, 0.09, -0.15], "O 54": [0.01, -0.29, 0.18], "Hf 57": [-0.03, -0.23, 0.09], "O 59": [-0.06, -0.18, 0.06], "Hf 60": [0.14, 0.03, -0.15], "Hf 63": [0.29, -0.78, -0.04], "O 64": [0.02, -0.34, 0.01], "O 66": [0.09, -0.34, 0.01], "O 69": [-0.06, -0.05, 0.19], "O 71": [0.12, -0.01, -0.33], "O 74": [0.37, -0.56, 0.03], "O 77": [-0.16, -0.56, 0.03], "Hf 78": [-0.27, -0.1, 0.16], "O 79": [1.45, -2.07, 2.76], "Hf 80": [-0.25, 0.33, -0.23], "Hf 81": [1.12, 0.27, 5.53], "O 83": [-0.39, -0.17, -0.28], "O 84": [0.61, 0.36, 6.23], "O 87": [-0.22, 0.04, -0.08], "O 88": [0.05, -0.27, 0.42], "Hf 90": [0.15, -0.28, 0.12], "O 91": [-0.53, -0.17, 0.04], "Cl 92": [0.92, 0.99, 5.7], "Cl 93": [-0.22, 0.17, 0.14]}}, "run_times": ["r²SCAN relaxation in VASP (94 atoms): 753 s on 16 vCPUs (Intel Xeon).", "single point in VASP (r²SCAN), 8 runs (90 to 94 atoms): 254 to 2,362 s each on 16 vCPUs (AMD EPYC, Intel Xeon).", "single points of a free atom or molecule in VASP, in several spin states (r²SCAN), 5 runs (1 to 4 atoms): 313 to 712 s each on 16 vCPUs (AMD EPYC, Intel Xeon).", "a leg of a r²SCAN trajectory in VASP, 16 runs (94 atoms): 2,342 to 5,553 s each on 16 vCPUs (AMD EPYC, Intel Xeon).", "single points in VASP (r²SCAN, r²SCAN+rVV10, PBEsol, RPBE), 2 runs (93 to 94 atoms): 199 to 1,636 s each on 16 vCPUs (AMD EPYC).", "single points of a free atom or molecule in VASP, in several spin states (r²SCAN, r²SCAN+rVV10, PBEsol, RPBE) (1 atoms): 642 s on 16 vCPUs (AMD EPYC).", "r²SCAN single point in VASP, with Bader's charges by critic2 (94 atoms): 188 s on 16 vCPUs (Intel Xeon).", "single points in VASP (r²SCAN, HSE06), 2 runs (93 to 94 atoms): 1,119 to 3,461 s each on 16 vCPUs (AMD EPYC, Intel Xeon).", "single points of a free atom or molecule in VASP, in several spin states (r²SCAN, HSE06) (1 atoms): 798 s on 16 vCPUs (Intel Xeon)."]}